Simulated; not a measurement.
{"formula": "CaMgGe2O6", "space_group": "C2/c", "property": "surface energy and band edges", "of": {"face": "(0 1 0)", "termination": "2 O, with Ca at 0.61 Å beneath it as cut"}, "method": {"name": "r²SCAN on a slab, with HSE06 for the band edges that are marked so", "program": "dft", "known_error": "In our tests on ten faces, ionisation energies were on average 0.4 eV off in HSE06 and 0.8 in r²SCAN, and up to 1.1 and 1.7 too low (MgO), and seven faces' affinities 0.3 and 0.4 eV off on average, and up to 0.9 and 1.2; the surface energy is untested."}, "notes": ["The band edges are the crystal's own, and leave out the face's states in the gap.", "The cut isn't flat, but goes round some atoms.", "The cut breaks 7.5 Ca–O (2.37 Å) and 7.5 Mg–O (2.06 Å) bonds per nm², for the two new faces together.", "The slab is bare and stoichiometric. A learned potential (PET-OMat) chose its cut and starting positions, from which r²SCAN relaxed it, with its middle held. A reconstruction may have been missed.", "The remaining notes are on the crystal's structure and ground state.", "The gap in r²SCAN is typically 20 to 30% too narrow, by our tests."], "structure": {"cell": {"a": 10.124, "b": 8.95, "c": 5.432, "beta": 105.28}, "sites": [["Ca", "4e", 0, 0.1949, 0.25], ["Mg", "4e", 0, 0.5886, 0.25], ["Ge", "8f", 0.2156, 0.0991, 0.7727], ["O", "8f", 0.1081, 0.4089, 0.1333], ["O", "8f", 0.1355, 0.2633, 0.6591], ["O", "8f", 0.1411, 0.0286, 0.0144]], "relaxed_in": "r²SCAN", "starting_structure": "a calculated one from the Materials Cloud three-dimensional crystals database, as copied in the data set Massive Atomic Diversity", "slab": {"atoms": 100, "thickness_A": 22.4, "surface_cell": {"a": 5.43, "b": 10.12, "gamma": 74.7}}}, "values": {"surface_energy_J_per_m2": 0.98, "ionisation_energy_eV": 7.67, "electron_affinity_eV": 3.61, "ionisation_energy_hse06_eV": 8.49, "electron_affinity_hse06_eV": 3.32, "gap_at_face_eV": 3.57, "filled_surface_states_above_valence_top_eV": 0.49, "tensile_surface_stress_averaged_over_directions_N_per_m": 0.9, "outer_atoms_move_out_from_slab_middle_A": {"O": -0.01}}, "ground_state": {"method": "r²SCAN", "program": "dft", "energy_above_hull_meV_per_atom": 0, "magnetic_order": "none"}, "run_times": {"this_property": ["The learned potential PET-OMat, first guess at the structure, which DFT may not use (20 atoms): 13 s on 4 vCPUs (AMD EPYC).", "The learned potential PET-OMat, screening and relaxations of candidate slabs, 4 runs: from 2.1 min (at most 128 atoms, 1 face) to 8.9 min (at most 128 atoms, 15 faces) on 16 vCPUs, summing to 19 min.", "r²SCAN relaxation in a fixed cell, 6 runs (cell with vacuum): from 24 s (40 atoms, 9 k-points, 6 steps) to 52 s (100 atoms, 6 k-points, 5 steps) on 16 vCPUs (AMD EPYC), summing to 3.7 min.", "r²SCAN single point, 7 runs (cell with vacuum): from 14 s (40 atoms, 9 k-points) to 44 s (100 atoms, 8 k-points) on 16 vCPUs (AMD EPYC), summing to 2.7 min.", "r²SCAN single point, 5 runs: from 16 s (20 atoms, 45 k-points) to 34 s (40 atoms, 4 k-points, cell with vacuum) on 4 vCPUs (AMD EPYC), summing to 2.0 min.", "r²SCAN single point with band energies, 3 runs (cell with vacuum): from 48 s (60 atoms, 9 k-points, bands at 20 k-points) to 1.7 min (100 atoms, 8 k-points, bands at 22 k-points) on 16 vCPUs (AMD EPYC), summing to 3.6 min.", "r²SCAN single point with band energies, 2 runs (20 atoms, bands at 1 k-point): 14 s (30 k-points) and 15 s (36 k-points) on 4 vCPUs (AMD EPYC).", "HSE06 single point with band energies (20 atoms, 30 k-points, bands at 1 k-point): 24 s on 16 vCPUs (AMD EPYC).", "HSE06 single point, 3 runs (cell with vacuum): from 4.7 min (40 atoms, 6 k-points) to 18 min (60 atoms, 6 k-points) on 16 vCPUs (AMD EPYC), summing to 28 min.", "Together these used 16 vCPU-hours.", "These runs were for 3 cuts of its faces together."]}}